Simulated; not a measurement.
{"fragment": "O2", "formula": "O2", "covered_by": "O*, 12 in the cell, or 8.9 a nm²", "face": "Ru(10-15)", "about": "Part of a network of reactions for the thermal atomic layer deposition of Ru on itself. The slab was cut from the crystal at rev-vdW-DF2's lattice (a = 2.711, c = 4.276 Å), and is 7.2 Å thick, with its lowest 50% of atoms held. It has narrow (0001) terraces, between steps of both close-packed sorts. In rev-vdW-DF2's tests of this slab with Cl, CO and an adatom, a finer k-mesh than the energies' moved an energy of adsorption by up to 0.01 eV (0.6%), a wider cell (where the site was the same) by 0.01 eV (0.6%), and more held layers by 0.13 eV (7.0%), where the percentages are of those energies' mean size.", "method": "Plane-wave PAW DFT in our DFT code. rev-vdW-DF2 made the structures and vibrations, from starts that learned potentials proposed, and r²SCAN+rVV10, optB88-vdW and RPBE are single points on those structures. optB88-vdW is close kin to rev-vdW-DF2, so their agreement shows little. RPBE has no dispersion, so it binds large fragments too weakly, to the slab and to each other. A star marks what is adsorbed. Energies are electronic, with no zero-point energy unless they say so. PET-MAD ran with D3 dispersion. The slab is Ru80, with its lowest 40 atoms held, in a cell of 1.35 nm² by 22.5 Å, with a dipole correction. Its k-mesh is 2×2 shifted for structures and 3×3 for energies, which are extrapolated from a Gaussian smearing of 0.2 eV. Each energy had a search for lower electronic states. rev-vdW-DF2's also tested for a magnet, and the other methods have spin only where it found one. In a bond or a structure the slab's atoms are marked (s) and the layer's (l), and z is from the slab's highest atom under the layer alone. Atoms count as bonded within 1.22 times the sum of their covalent radii plus 0.1 Å, and hollows of different stacking aren't told apart. Wavenumbers are with the slab held still, so by the reduced mass the stretch of a bond to one of its atoms is too low, by up to about half where that atom is much the lighter. The layer is held still too, so the stretch of a heavy atom's bond to one of its light atoms can be several times too low. The layer's copies are spectators, and whatever the equation names is added to them. Every structure has that same count, which stay whole on the slab but are arranged anew, and its energy is taken against the layer alone, as its own search arranged it, which needn't be the lowest way. What is added can squeeze the spectators into the rest of a small cell, which can cost more than on a wide face at this coverage. Only a metal atom that is added, bare or in a complex, may bond to spectators, and not if one of its ligands is their like. Any other bond to one counts as another species, and so as another step. Whether such a layer would form, or last at a process's temperature, isn't tested here.", "the_layer_alone_in_rev-vdW-DF2": {"copies_by_their_bonds": {"O to 3 Ru": 8, "O to 2 Ru": 4}}, "known_errors": ["Against 9 binding energies of H, O and small molecules on Ru, Rh and Ir, derived from measurements, the mean absolute error was 0.33 eV (29% of the mean size) in rev-vdW-DF2, 0.49 (43%) in r²SCAN+rVV10, 0.33 (29%) in optB88-vdW and 0.29 (25%) in RPBE. In rev-vdW-DF2, all of them were too strong. RPBE's error is mostly that of NH₃ and two alkanes, which it binds too weakly or not at all. In rev-vdW-DF2, 7 differences between them of over 0.2 eV (0.61 on average) were 25% off, and 100% had the right sign. So rev-vdW-DF2 missed our pass mark (0.2 eV and 25%, with differences under 50% off and 85% right in sign). Trends between faces are barely tested. No measured case had a halogen, a precursor or a large ligand, or was on Mo or a compound.", "That check is of clean faces. Among spectators only two values were checked, water's binding among O on Ru and CO's barrier to burning among O on Rh (with 0.44 of a layer, against the measured 0.5), and the mean absolute error was 0.18 eV (20% of the mean size) in rev-vdW-DF2, 0.33 (37%) in r²SCAN+rVV10, 0.18 (21%) in optB88-vdW and 0.27 (30%) in RPBE. These are too few for a pass.", "A lower arrangement may exist. A fragment that is no step's reactant has seldom had such a start.", "Of 161 random states and tops on covered faces, a search twice as long from another seed found one lower by over 0.1 eV for 29 (18%), by 1.12 eV at most, and only a higher one for 25. It found one for 1 of the 2 that had none.", "In 14 random cases with no spin in the narrower cells, VASP's r²SCAN+rVV10 gave the saddles' heights over their two ends within 0.008 eV of this program's on average (1.0% of their mean size), and 0.04 eV at worst."], "search": "The learned potential PET-MAD relaxed 56 starts, and then 48 changes to the lowest. The starts brought the free molecule down onto the layer or into a hole in it, or took its poses from the clean face, so a lower form may lie behind a barrier. Some were set aside, as it broke up (1 start). Another learned potential relaxed the lowest again. DFT relaxed 3 of the proposed structures.", "reaction": "O2(g) → O2*", "its_energy_eV": {"covered": {"rev-vdW-DF2": -1.71, "r²SCAN+rVV10": -1.78, "optB88-vdW": -1.72, "RPBE": -0.7, "range": "1.08 eV, 73% of their mean size (0.07 eV without RPBE)", "signs": "agree"}, "clean": {"rev-vdW-DF2": -2.83, "r²SCAN+rVV10": -2.8, "optB88-vdW": -2.86, "RPBE": -2.23}}, "rise_from_the_clean_face_eV": {"rev-vdW-DF2": 1.12, "r²SCAN+rVV10": 1.02, "optB88-vdW": 1.14, "RPBE": 1.53, "range": "0.51 eV, 42% of their mean size (0.12 eV without RPBE)", "signs": "agree"}, "in_rev-vdW-DF2": {"bonded": "O to 1 Ru (×2)", "bonded_on_the_clean_face": "O to 1 Ru (×2)", "bonds_to_the_slab_Å": {"O1–Ru(s)": [1.95], "O2–Ru(s)": [1.95]}, "own_bonds_Å": {"O1–O2": 1.36}, "bader_charge_e": -0.61, "bader_charges_e": {"O1": -0.3, "O2": -0.3}, "work_function_eV": {"the_layer_alone": 6.38, "with_it": 6.32}, "wavenumbers_cm-1": "116 234 264 477 523 896", "to_the_nearest_spectators_Å": ["O1–O(l) 2.79", "O2–O(l) 2.80", "O2–O(l) 2.83"], "structure_Å": "O1 0.00 0.00 1.59; O2 -0.15 1.35 1.59; Ru(s) 0.73 -0.52 -0.14; Ru(s) 0.45 2.03 -0.14; O(l) 1.96 -1.81 0.76; O(l) 1.38 3.55 0.76; O(l) -2.19 0.44 -0.15"}, "doubts": ["Some of these results are doubtful; see the notes after them."], "notes_on_the_results": {"doubts": ["In rev-vdW-DF2 2 of 3 starts of O2* on the clean face didn't stay as they were. The lowest of those became 2 O*, 2.82 eV below the given state, which may be short-lived.", "On PET-MAD 13 of 40 starts of O2* on the clean face broke up, so it may split as it lands. Its state is only the lowest that stayed whole."]}, "run_times": ["a search for a fragment's layers with the learned potential PET-MAD (112 atoms): 3,385 s on 16 vCPUs (AMD EPYC).", "anneals by molecular dynamics, and relaxations with a learned potential, and not DFT (92 atoms): 122 s on one shared H100.", "relaxations with a learned potential, and not DFT, 2 runs (92 to 94 atoms): 2 s each on one shared H100.", "rev-vdW-DF2 relaxation of a slab in our DFT code, 8 runs (92 to 94 atoms): 61 to 506 s each on 16 vCPUs (AMD EPYC, Intel Xeon).", "rev-vdW-DF2 single point on a slab in our DFT code, with a search for lower electronic states, 3 runs (92 to 94 atoms): 49 to 625 s each on 16 vCPUs (AMD EPYC, Intel Xeon).", "a search for a fragment's poses with the learned potential PET-MAD (82 atoms): 227 s on 16 vCPUs (AMD EPYC).", "a search for a fragment's poses among spectators with the learned potential PET-MAD (94 atoms): 234 s on 16 vCPUs (AMD EPYC).", "r²SCAN+rVV10 single point on a slab in our DFT code, with a search for lower electronic states, 2 runs (92 to 94 atoms): 301 to 456 s each on 16 vCPUs (AMD EPYC, Intel Xeon).", "optB88-vdW single point on a slab in our DFT code, with a search for lower electronic states, 2 runs (92 to 94 atoms): 114 to 131 s each on 16 vCPUs (AMD EPYC, Intel Xeon).", "RPBE single point on a slab in our DFT code, with a search for lower electronic states, 2 runs (92 to 94 atoms): 83 to 167 s each on 16 vCPUs (AMD EPYC, Intel Xeon).", "rev-vdW-DF2 force constants of an adsorbate by finite differences in our DFT code (94 atoms): 381 s on 16 vCPUs (Intel Xeon)."]}